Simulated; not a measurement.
{"formula": "BaNi2Si", "space_group": "Pmmn", "property": "dilute substitutional solute", "of": {"solute": "C", "on_the_site_of": "Si"}, "method": {"name": "r²SCAN supercell, relaxed in a fixed cell and corrected for its strain", "program": "dft", "known_error": "In pure non-magnetic metals, plain r²SCAN missed 22 measured heats of solution by 0.13 eV on average and up to 0.5, 32 changes of volume by 0.6 Å³ and up to 3.8, with transition metals' the worst, and 18 bindings with a vacancy by 0.07 eV and up to 0.2, and all three heats at saturation were 0.3 to 0.7 eV too high; no compound was checked."}, "notes": ["One atom of C took the place of one of Si in a supercell of 48 atoms that repeats every 9.7 Å, and the atoms were relaxed in the fixed cell."], "values": {"replaces": "Si", "heat_of_solution_from_its_element_eV": 1.7, "chemical_potential_of_the_replaced_atom_for_that_heat_from_its_element_eV": -1.82, "heat_of_solution_at_saturation_eV": 2.02, "change_of_volume_Å3_per_solute_atom": -9.7}, "structure": {"origin_choice": 2, "cell": {"a": 4.028, "b": 6.523, "c": 6.021}, "sites": [["Ba", "2a", 0.25, 0.25, 0.1199], ["Ni", "4e", 0.25, 0.0653, 0.5939], ["Si", "2b", 0.25, 0.75, 0.4097]], "relaxed_in": "r²SCAN", "starting_structure": "a calculated one from the Open Quantum Materials Database"}, "ground_state": {"method": "r²SCAN", "program": "dft", "energy_above_hull_meV_per_atom": 0, "magnetic_order": "none"}, "notes_on_the_results": {"notes": ["Its heat of solution on Si is 1.70 eV, counted from graphite (space group P6_3/mmc). That is for the growth of the host that favours the solute most, with a chemical potential, counted from the element at 0 K, of −1.82 eV for Si, in equilibrium with elemental Ni and solid Ba₂Ni₃ from OQMD. At saturation the heat on Si is 2.02 eV, with chemical potentials, counted from the elements at 0 K, of −0.32 eV for C and −1.82 eV for Si, in equilibrium with elemental Ni, solid Ba₂Ni₃ from OQMD and solid Ba₇Ni₂C₁₂ from our own calculations. That heat depends on how stable solid Ba₂Ni₃ and solid Ba₇Ni₂C₁₂ really are, for which only a predicted structure was used. The higher the heat at saturation, the less dissolves there. The other elements' sites weren't calculated, and may be cheaper.", "Relaxing moves the nearest atoms: 6 Ni by between 0.38 Å inwards and 0.14 Å outwards. The C ends 0.44 Å off the site, and as nearest neighbours has 6 Ni at 1.98 to 2.78 Å. By the cell's stress and the host's bulk modulus, each atom of C would shrink the crystal by 9.7 Å³, or 49% of a mean atom's volume. For the fixed cell's strain, 0.02 eV has been taken off its energy there. This state has no moments, and no run started with one on the solute.", "No site between the atoms was calculated, and C usually prefers one in a metal. The cell was relaxed again after the C had been pushed 0.3 Å off its place, so that no symmetry could hold it. That lowered the cell's energy by 0.03 eV for the lone C on Si, and the results above are for that form. A lower form may still have been missed. Zero-point motion and the entropy of vibrations are left out."]}, "run_times": {"this_property": ["Choice of a supercell: 3 s on 16 vCPUs (AMD EPYC).", "r²SCAN single point, 7 runs: from 15 s (8 atoms, 960 k-points) to 3.5 min (48 atoms, 160 k-points) on 16 vCPUs (AMD EPYC), summing to 9.3 min.", "r²SCAN relaxation in a fixed cell, 4 runs (48 atoms, 18 k-points): from 30 s (4 steps) to 69 s (7 steps) on 16 vCPUs (AMD EPYC), summing to 3.2 min.", "Together these used 3.4 vCPU-hours.", "Its runs, timed or not, include those on the perfect crystal, but not any shared ones behind its elements' energies and its competing phases."]}}